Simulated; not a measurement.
{"formula": "RbAgPuSeS2", "space_group": "P2_1/m", "property": "relaxed structure and formation energy", "method": {"name": "r²SCAN+rVV10", "program": "dft", "known_error": "On compounds of Pa to Cm in our tests, with or without rVV10, it missed over 50 measured formation enthalpies by 0.07 to 0.08 eV per atom and 147 volumes by 2.2% on average."}, "notes": ["The hull is built from a list of measured and predicted phases of these elements, in the same method. Most of those were relaxed by a learned potential and then loosely by DFT, which in a few left the potential's cell as it was.", "In our tests the cohesive energies of 22 transition metals missed by 0.4 eV per atom on average, and a compound carries its elements' errors in proportion.", "In our tests the cohesive energies of Th to Cm missed by up to 1 eV per atom.", "The density takes Pu's mass number as 244.", "The states at the Fermi level are averaged over about 0.1 eV.", "A label such as S1 counts that element's sites, in the structure's order.", "Our list of phases has no other structure of this formula, so none was compared.", "A partly filled 5f shell has several states in r²SCAN, and a calculation can end in one that is up to 0.1 eV per atom above the lowest, with another gap and another ranking of the magnetic orders.", "The moments on plutonium are the spins alone, without the orbital moment, which opposes the spin and is usually as large or larger. The real moments on plutonium, and their order, may be quite different, or they may vanish. With five 5f electrons plutonium's real moment is about 1 μB at most, and with six it is zero, so a larger spin here doesn't mean a larger real moment.", "Plutonium has no stable isotope, so this crystal is radioactive.", "r²SCAN puts the filled 5f levels of plutonium too high and the empty ones too low, which can close a gap, and then makes its magnetic order unreliable.", "r²SCAN+rVV10 can give a metal moments that are too large, or that the real one lacks, and can choose the wrong order."], "caution": "Some of these results are doubtful; see the notes after them.", "values": {"formation_energy_eV_per_atom": -1.361, "energy_above_hull_meV_per_atom": 18, "cohesive_energy_eV_per_atom": 4.12, "band_gap_eV": 0.0, "states_at_fermi_level_per_eV_per_atom": 0.33, "unenhanced_sommerfeld_coefficient_mJ_per_K2_per_mol_of_atoms": 0.77, "density_g_per_cm3": 5.88, "volume_Å3_per_atom": 27.33, "magnetic_order": "ferromagnetic", "kind_of_order_is_decided_in_this_method": false, "net_moment_μB_per_formula_unit": 4.02, "formation_energy_with_spin_orbit_eV_per_atom": -1.372, "band_gap_with_spin_orbit_eV": 0.0, "states_at_fermi_level_with_spin_orbit_per_eV_per_atom": null, "dimensions_of_bonding": 3, "is_polar": false, "nearest_neighbours_Å": {"Ag–S": 2.53, "Ag–Se": 2.69, "Pu–S": 2.71, "Rb–S": 3.35}, "neighbours": {"Rb": "5 S (2 at 3.35, 2 at 3.46 and 1 at 3.51 Å) and 2 Se at 3.52 Å", "Ag": "1 S at 2.53 Å, 3 Se (2 at 2.69 and 1 at 2.74 Å), 2 Ag at 2.83 Å and 2 Pu at 3.40 Å [AgSSe₃ tetrahedron, angles 101 to 117°]", "Pu": "5 S (2 at 2.71, 1 at 2.72 and 2 at 2.75 Å), 1 Se at 2.80 Å and 2 Ag at 3.40 Å [PuS₅Se octahedron, angles 81 to 99°]", "Se": "3 Ag (2 at 2.69 and 1 at 2.74 Å), 1 Pu at 2.80 Å and 2 Rb at 3.52 Å", "S1": "1 Ag at 2.53 Å, 2 Pu at 2.71 Å and 3 Rb (2 at 3.46 and 1 at 3.51 Å)", "S2": "3 Pu (1 at 2.72 and 2 at 2.75 Å) and 2 Rb at 3.35 Å"}, "shortest_distances_of_other_pairs_Å": {"Rb–Ag": 3.88}, "lowest_mixture_of_other_formulas": [{"formula": "RbAgPuS3", "space_group": "Cmcm", "share_of_atoms": 0.667, "formation_energy_eV_per_atom": -1.415, "structure_is_by_analogy": true}, {"formula": "RbAgPuSe3", "space_group": "Cmcm", "share_of_atoms": 0.333, "formation_energy_eV_per_atom": -1.309, "structure_is_by_analogy": true}], "energy_above_that_mixture_meV_per_atom": 18}, "structure": {"cell": {"a": 8.591, "b": 4.132, "c": 9.699, "beta": 107.7}, "sites": [["Rb", "2e", 0.2126, 0.25, 0.2458], ["Ag", "2e", 0.0763, 0.25, 0.5972], ["Pu", "2e", 0.6773, 0.25, 0.1506], ["Se", "2e", 0.7478, 0.25, 0.4518], ["S", "2e", 0.1252, 0.25, 0.8678], ["S", "2e", 0.5371, 0.25, 0.859]], "relaxed_in": "r²SCAN+rVV10", "before_relaxation": {"source": "a calculated one from the Open Quantum Materials Database", "space_group": "P2_1/m", "cell": {"a": 8.632, "b": 4.117, "c": 10.05, "beta": 109.11}, "sites": [["Rb", "2e", 0.2274, 0.25, 0.2549], ["Ag", "2e", 0.0742, 0.25, 0.601], ["Pu", "2e", 0.6792, 0.25, 0.1465], ["Se", "2e", 0.7452, 0.25, 0.4421], ["S", "2e", 0.1197, 0.25, 0.8637], ["S", "2e", 0.534, 0.25, 0.8657]]}}, "notes_on_the_results": {"notes": ["DFT reaches this structure both by itself and after a learned potential has taken the relaxation's first steps. No distortion of lower symmetry was looked for, except any that an order of spins or orbitals brings, so the crystal may be unstable against one.", "The values with spin–orbit coupling rest on a further run, with no atom moved and the spins started along c. All the others leave it out. With Pa to Cm we haven't tested the coupling's effect on the formation energy against measurement, and it can differ much between functionals and between programs. The states vary steeply with energy near the Fermi level, so their average can be far from the density at that level itself.", "Another state ties with parallel spins, which are shown by convention.", "Through its 3 Se and 1 S, Ag shares edges with 2 Ag and 2 Pu, and corners with 2 Ag (Ag–Se–Ag 101°) and 1 Pu. Through its 1 Se and 5 S, Pu shares edges with 2 Ag and 4 Pu, and a corner with 1 Ag. That count leaves out Rb.", "The formation energy is relative to bcc Rb, fcc Ag, distorted δ-Pu (not its usual form, antiferromagnetic in r²SCAN+rVV10, unlike the real metal), trigonal Se and orthorhombic S₈.", "The magnetic order is undecided, since the lowest states are too close to rank with confidence."]}, "run_times": {"relaxation_and_ground_state": ["The learned potential PET-OMat, first guess at the structure, which DFT may not use (12 atoms): 8 s on 4 vCPUs (AMD EPYC).", "r²SCAN+rVV10 single point, 2 runs (12 atoms, 32 k-points, spin-polarised): 2.4 to 2.7 min each on 4 vCPUs (Intel Xeon).", "r²SCAN+rVV10 single point, 17 runs (spin-polarised): from 52 s (12 atoms, 100 k-points, light settings) to 6.4 min (48 atoms, 30 k-points, light settings) on 16 vCPUs, summing to 37 min.", "r²SCAN+rVV10 relaxation, 3 runs (12 atoms, spin-polarised): from 2.2 min (48 k-points, 5 steps) to 5.5 min (120 k-points, 8 steps) on 16 vCPUs, summing to 12 min.", "r²SCAN+rVV10 single point with band energies, 3 runs (12 atoms, 280 k-points, spin-polarised): from 74 s (bands at 20 k-points) to 3.7 min (bands at 216 k-points) on 16 vCPUs, summing to 7.0 min.", "r²SCAN+rVV10 single point with density of states (12 atoms, 70 k-points, 560-point k-mesh for the density of states, spin-polarised): 83 s on 16 vCPUs (Intel Xeon).", "r²SCAN+rVV10+SOC single point with density of states (12 atoms, 70 k-points, 560-point k-mesh for the density of states): 4.9 min on 16 vCPUs (AMD EPYC).", "Together these used 17 vCPU-hours."]}}